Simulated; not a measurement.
{"formula": "Fe2O3", "space_group": "R-3c", "property": "barrier to an atom's migration", "of": {"atom": "O", "mechanism": "interstitial", "path": "the easiest"}, "method": {"name": "r²SCAN+U (U = 2.5 eV on Fe) in a supercell, on paths from nudged elastic bands in the learned potential PET-OMat", "program": "The DFT code, with UPET 0.3.1 and ASE 3.30 for the paths", "known_error": "For insulators' own interstitials we have compared only four barriers with measurements, and plain r²SCAN was 0.2 to 0.4 eV too low for F in three fluorites, and 0.06 for Ag in AgBr; none of those tests was on a magnet."}, "notes": ["The barrier is the least energy, above the lowest form of one isolated interstitial, at which the hops that were found join into an endless path. The energy to make the interstitial, its binding to other defects, and zero-point motion are left out.", "The supercell has 80 atoms and repeats every 10.1 Å, with the crystal's lattice held. The supercell is neutral, but its interstitial may pass charge to the crystal's bands, and a real one may be charged.", "The potential's own figures and the hops' lengths come from structures that the learned potential PET-OMat relaxed and DFT didn't. The potential was trained on PBE.", "The search follows a limited number of forms and hops, and can miss a lower path.", "Fixed settings of the search for hops, unless a run says otherwise: BFGS relaxes the defect's forms to 0.015 eV/Å or for 150 steps, whichever comes first. Each hop is first relaxed halfway along, in up to 5 of the roomiest ways past the atoms in between. Only hops that may bear on a barrier, and a few more, get a band, by one of those ways. Another way gets one only if its middle lies below that band's top, so a lower way can be missed. A band starts with 5 to 9 images between its ends, and has springs of 1 eV/Å² and the improved tangent. FIRE moves it to 0.3 eV/Å or for 25 steps, and then, with its top image climbing and looser limits for the others, to 0.04 eV/Å or for 80 steps. A band that passes a resting place is split there. A top image that hasn't settled is then moved on its own, by BFGS. A hop is given up if its ends relax to other places, if over 0.12 eV/Å is left on its top image, or if an atom jumps over 2.2 Å between images. In a larger cell BFGS relaxes each form and saddle to 0.01 eV/Å or for 110 steps, with a saddle kept from moving along its band. Any band still running 120 minutes into the search is stopped, and so is any relaxation at 180 minutes.", "Fixed settings of DFT's correction of a hop: it takes up to 10 quasi-Newton steps, which start from the potential's force constants and move no atom over 0.2 Å. They end once the next is predicted to change the energy by under 0.02 eV, or 0.06 after the last that is allowed, and that change is added. A saddle whose first forces reach 0.15 eV/Å (rms) is also tested by a step off it, if any step is left.", "The remaining notes are on the crystal's structure and ground state.", "In our tests on oxides, the gap in r²SCAN with a U missed measured ones by 0.5 eV on average, and was about as often too wide as too narrow.", "r²SCAN+U can choose the wrong magnetic order, or give one to a crystal that really has none."], "caution": "Some of these results are doubtful; see the notes after them.", "values": {"barrier_eV": 1.0, "path_crosses_the_crystal": "in all three directions", "hops_calculated_in_DFT": [{"between": "form A and form A", "atoms_move_by_Å": [1.69, 0.76, 0.76], "saddle_above_the_lowest_form_eV": 1.0}], "neighbours_of_the_atom_that_moves_farthest": {"at_the_limiting_saddle": "2 Fe at 1.93 to 2.25 Å and 2 O at 1.69 to 1.93 Å", "nearest_other_atom_there": "Fe at 2.32 Å", "nearest_Fe_there_had_they_not_moved": "1.79 to 2.28 Å"}, "by_the_learned_potential_alone": {"barrier_without_size_correction_eV": 0.87, "energies_along_the_limiting_hop_without_size_correction_eV": [0.0, 0.12, 0.45, 0.87, 0.0, 0.04, 0.38, 0.4, 0.0], "limiting_hop_bows_by_Å": 0.4}}, "structure": {"cell": {"a": 5.048, "c": 13.785}, "sites": [["Fe", "12c", 0, 0, 0.145], ["O", "18e", 0.3055, 0, 0.25]], "relaxed_in": "r²SCAN+U (U = 2.5 eV on Fe)", "starting_structure": "a measured one from the Crystallography Open Database"}, "ground_state": {"method": "r²SCAN+U", "program": "dft", "energy_above_hull_meV_per_atom": 0, "magnetic_order": "antiferromagnetic"}, "notes_on_the_results": {"notes": ["As the potential relaxes it in this supercell, without DFT, the interstitial can rest in several forms. Form A is a pair of O atoms 1.48 Å apart, in place of one on a site of O. Form B, which is 0.38 eV higher, is at (0.23, 0.17, 0.45), with 2 Fe at 1.89 to 2.08 Å and 1 O at 1.44 Å.", "The barrier isn't corrected for the strain between the defect and its periodic copies, which is often worth 0.1 eV. The potential's correction, from a cell of 320 atoms (14.8 Å), wasn't applied, since not every form and saddle could be followed into that cell.", "In the potential, and before any correction for the cell's size, the limiting hop has a resting place on the way, 0.87 eV below the saddle.", "The supercell's net moment is 0.0 μB with the interstitial at rest, and 0.0 at the saddle. Each was started from one pattern of spins, and other states of the spins or orbitals, which weren't searched, could shift the barrier.", "On the potential's interstitial and saddle, r²SCAN+U found forces of 0.10 eV/Å (rms). Relaxing them in r²SCAN+U moved atoms by up to 0.11 Å. That took 1 step for the interstitial and 1 step for the saddle.", "Of 6 candidate hops, the potential has a finished band for 5. With no correction for the cell's size, it has the limiting hop's top at 0.87 eV. The lowest hops that this calculation left to the potential are one from form A to form B, of 0.76 Å, with its top at 0.40 eV; one from form B to form B, in which 2 atoms move together, by 0.95 and 0.95 Å, at 0.41 eV; one from form B to form B, in which 2 atoms move together, by 2.73 and 0.95 Å, at 1.22 eV.", "For such a defect a potential can be much farther from DFT than for a simple ion in a salt. To the potential this lattice is squeezed, with a mean pressure of 9.6 GPa, which can shift its own values. PET-OMat learned the oxides and fluorides of Fe with a Hubbard U. PET-OMat takes no spins as input, and learned mostly from parallel ones.", "In the supercell the potential has 0.87 eV for the saddle that limits its own easiest path, and on the same structures, with no atom moved, a second potential, MACE-MPA-0, has 0.66 eV."]}, "run_times": {"this_property": ["The learned potential PET-OMat, relaxations and nudged elastic bands for an interstitial's hops, then single points of the smaller cell in MACE-MPA-0 (81 atoms, at least 5 paths, minima and saddles relaxed again with 321 atoms): 17 min on 16 vCPUs (AMD EPYC).", "The learned potential PET-OMat, finite-difference Hessian to precondition DFT's steps, 2 runs (81 atoms): 57 to 62 s each on 4 vCPUs (AMD EPYC).", "r²SCAN+U single point, 4 runs (81 atoms, 1 k-point, spin-polarised): 48 to 56 s each on 4 vCPUs (AMD EPYC), summing to 3.4 min.", "Together these used 4.9 vCPU-hours."]}}